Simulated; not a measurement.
{"formula": "Li4Pt2CdZn", "space_group": "P-4m2", "property": "Bader charges", "method": {"name": "r²SCAN, with Bader's analysis of the density", "program": "our DFT code", "known_error": "In our tests on over 100 crystals, our DFT code's and VASP's mean charges of an element differed by 0.01 e in the median, and by about 0.3 e at most, in perchlorates, where our DFT code's match a calculation with all the electrons."}, "notes": ["A Bader charge is not an oxidation state: in a salt it's usually smaller, and in an alloy it also counts how the atoms share the space.", "Our own script averages the atoms' charges, and gives any maximum of the density on a bond between two like atoms of a non-metal or metalloid to those atoms.", "Electrons between the atoms, as in an electride, count as an atom's unless the density has a maximum there.", "The values leave out spin–orbit coupling."], "structure": {"cell": {"a": 4.258, "c": 6.466}, "sites": [["Li", "1a", 0, 0, 0], ["Li", "1c", 0.5, 0.5, 0.5], ["Li", "2g", 0, 0.5, 0.2713], ["Pt", "2g", 0, 0.5, 0.7277], ["Cd", "1b", 0.5, 0.5, 0], ["Zn", "1d", 0, 0, 0.5]], "relaxed_in": "r²SCAN", "starting_structure": "a calculated one from the Open Quantum Materials Database"}, "values": {"mean_charges_e": {"Li": 0.85, "Pt": -1.68, "Cd": -0.11, "Zn": 0.06}, "mean_basin_volumes_Å3": {"Li": 3.4, "Pt": 32.1, "Cd": 23.1, "Zn": 16.2}}, "ground_state": {"method": "r²SCAN", "program": "our DFT code", "energy_above_hull_meV_per_atom": 0, "magnetic_order": "none"}, "run_times": {"this_property": ["Our DFT code, r²SCAN single point with Bader charges (8 atoms, 720 k-points): 29 s on 4 vCPUs (Intel Xeon)."]}}